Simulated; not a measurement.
{"formula": "SrCa(SO4)2", "space_group": "P-3m1", "property": "electronic permittivity and Born charges", "method": {"name": "HSE06 perturbation theory, with the ions held, on the structure from r²SCAN", "program": "dft", "known_error": "In our tests of HSE06 on 19 crystals without moments, the electronic permittivity was typically 2% from the measured one, and at worst 35% too low."}, "notes": ["The indices and the reflectance, at normal incidence, hold well below the gap and above the vibrations, and the polarisability is by Clausius and Mossotti's relation. A single permittivity is a mean over directions, and the single index and the reflectance follow from the mean electronic permittivity. The principal indices are listed lowest first, and the birefringence is their spread.", "Tensors have x along a and y in the plane of a and b, and a Born tensor is that of the atom at its site's listed position, with a row for each direction of the field. An element's sites are numbered in the structure's order.", "The remaining notes are on the crystal's structure and ground state.", "The gap in r²SCAN is typically 20 to 30% too narrow, by our tests."], "caution": "Some of these results are doubtful; see the notes after them.", "structure": {"cell": {"a": 5.276, "c": 7.378}, "sites": [["Sr", "1a", 0, 0, 0], ["Ca", "1b", 0, 0, 0.5], ["S", "2d", "1/3", "2/3", 0.2139], ["O", "2d", "1/3", "2/3", 0.0147], ["O", "6i", 0.1807, 0.8193, 0.2812]], "relaxed_in": "r²SCAN", "starting_structure": "a calculated one from the Alexandria database"}, "values": {"electronic_permittivity": 2.34, "refractive_index": 1.53, "principal_refractive_indices": [1.52, 1.535, 1.535], "birefringence": 0.015, "reflectance_below_the_gap": 0.044, "electronic_polarisability_Å3_per_formula_unit": 13.1, "electronic_permittivity_tensor": [[2.36, 0, 0], [0, 2.36, 0], [0, 0, 2.31]], "born_charges_e": [{"site": "Sr", "mean": 2.47, "tensor": [[2.58, 0, 0], [0, 2.58, 0], [0, 0, 2.24]]}, {"site": "Ca", "mean": 2.68, "tensor": [[2.46, 0, 0], [0, 2.46, 0], [0, 0, 3.13]]}, {"site": "S", "mean": 3.57, "tensor": [[3.82, 0, 0], [0, 3.82, 0], [0, 0, 3.06]]}, {"site": "O1", "mean": -1.35, "tensor": [[-1.15, 0, 0], [0, -1.15, 0], [0, 0, -1.74]]}, {"site": "O2", "mean": -1.6, "tensor": [[-2.14, 0.71, 0.47], [0.71, -1.32, -0.27], [0.37, -0.22, -1.34]]}]}, "ground_state": {"method": "r²SCAN", "program": "dft", "energy_above_hull_meV_per_atom": 48, "magnetic_order": "none"}, "notes_on_the_results": {"notes": ["The structure's stability wasn't tested in HSE06. In r²SCAN a vibration at Γ is imaginary, at 49i cm⁻¹."]}, "run_times": {"this_property": ["HSE06 single point (12 atoms, 18 k-points): 6 s on 16 vCPUs (AMD EPYC).", "HSE06 DFPT permittivity and Born charges with their ground state (12 atoms, 18 k-points, further k-points of its own for the field's response): 30 s on 16 vCPUs (AMD EPYC).", "Together these used 9.6 vCPU-minutes."]}}